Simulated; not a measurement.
{"defect": "a vacancy of O", "place": "3.3 Å into the amorphous SiO₂ from interface 2, orthorhombic HfO₂(100) over amorphous SiO₂", "stack": "orthorhombic HfO₂(100) on amorphous SiO₂", "series": ["the O vacancy in a stack of orthorhombic HfO₂(100) on amorphous SiO₂, by its depth at interface 2, orthorhombic HfO₂(100) over amorphous SiO₂"], "model": "The clean cell has 261 atoms and is 11.3 × 11.3 Å in the plane. It repeats 13 Å of orthorhombic HfO₂ and 13 Å of amorphous SiO₂, with no vacuum. The periodic stack has 13 Å of orthorhombic HfO₂(100), at its own lattice, and 13 Å of amorphous SiO₂, with two abrupt interfaces and no hydrogen. The crystal's longest axis is normal to the interfaces, so it is polarised along them, and not across them. The glass was melted and quenched between the crystal's faces, with springs to keep the crystal whole, on the learned potential NEP89, and then annealed on the learned potential PET-MAD, while a restraint kept the layers from polarising along the normal. This one was chosen from 8 that r²SCAN relaxed, by their energies, gaps, built-in fields and odd coordinations. r²SCAN aged it by keeping whichever of 210 local disturbances lowered it, and relaxed its atoms and its period. It is one model of many possible local structures.", "method": "Plane-wave PAW DFT in our DFT code, with waves that fade out about a cutoff of 510 eV and end at 561, the one k-point (¼, ¼, ¼) and 0.01 eV of Gaussian smearing. The meta-GGA r²SCAN and the screened hybrid HSE06 each relaxed all the atoms, at a fixed lattice. The learned potential PET-MAD, which knows no charge, relaxed 48 starts near this site and proposed 16 forms. Rough neutral single points, and then the relaxed states' orbitals, suggested which charges could be stable with the Fermi level between about -0.5 and 7.0 eV on HSE06's scale below. No charge past ±4 was tried, nor past ±2 in a cell that differs from the clean one only by an O atom or an added H. r²SCAN relaxed the likeliest forms, and some that were built by rule, with the charge +2, +1 or 0. In each charge that it held, it also relaxed any new form among the lowest two that another learned potential found from those forms and 32 or more distortions. That search had two rounds, whose starts and forms are counted together, repeats included. The second had more and other distortions, and handed up to twice as many forms to r²SCAN. HSE06 relaxed the lowest of them and further starts, with the charge +2, +1 or 0. Each charge's lowest state was then solved again, in every functional, with a free spin and a search for lower electronic states. A charge counts only if it stays at the defect. Its periodic images are removed by this study's own solution of Komsa and Pasquarello's model, with a Gaussian charge and a fitted dipole between layers of calculated permittivity, lined up at the far atoms. As a check, HSE06 relaxed each state again in a cell of twice the area, without that search. A layer's band edges are calculated apart, in the same functional on a k-mesh, and lined up by the potential at its inner atoms. They are the bulk material's, and lack a thin layer's confinement, though a monolayer's are those of the lone sheet. A crystal's have r²SCAN's shift from spin–orbit coupling, which nothing else has, and a glass's lie in the tails of its bands. No energy has vibrations or temperature.", "known_errors": "Against 10 measured levels of dangling bonds at Si and SiC under SiO₂, HSE06 was 0.58 eV off on average (28% of the gap). That failed our check, as it did no better between like cases than predicting no change. On Si its +1/0 levels were on average 0.31 eV too low (28%), and its 0/−1 levels 0.13 eV too high (12%). On SiC those of a C adatom over a second-layer C, which may not be the measured centre, were 2.01 eV too high (62%). Against 46 measured levels of main-group defects in bulk crystals, placed in the middle of such stacks' channels, HSE06 gave a value for 43, and was 0.13 eV off on average (7% of the gap). That missed our marks, but beat predicting no change between like cases. Against 24 measured levels of transition metals placed likewise, HSE06 was 0.18 eV off on average (13% of the gap). That passed our check. Against 9 measured levels in insulators, which are less surely assigned, HSE06 gave a value for 7, and was 0.54 eV off on average (8% of the insulator's calculated gap), mostly too low. That missed our marks, but beat predicting no change between like cases. Against 36 measured valence offsets at insulators, HSE06 was 0.73 eV off on average (36% of their size), mostly too low. That missed our marks, but beat predicting no change between like cases. HSE06's isotropic hyperfine couplings were a median of 22% from 9 measured ones. That missed our marks, but beat predicting no change between like cases. This stack's HSE06 barrier for holes from orthorhombic HfO₂ into amorphous SiO₂, as a mean over its interfaces, is 0.52 eV (52%) under the median of 2 laboratories' measurements. A 4×4 k-mesh moved r²SCAN's formation energies of seven defects by up to 0.03 eV (about 1%) in a stack on Si that is 12 Å wide, and a Si vacancy's by 0.18 eV (about 5%) in one of 11 Å. The search for forms had one round unless the method says two, and it can miss a lower one, above all in a glass. After one round, a harder search put some charge over 0.1 eV lower in r²SCAN in 18 of 70 random defects, by 0.55 eV on average (19% of those formation energies) and up to 1.3. After two, a third round did so in 8 of 50 others, by 0.47 eV on average (23% of those formation energies) and up to 1.0. A state with fewer than two unpaired electrons had our DFT code's light search for lower electronic states, and its standard one lowered none of 180 such states. In 139 defects, VASP's r²SCAN levels on the same structures differed by 0.02 eV on average (0.8% of the first layer's HSE06 gap).", "notes": ["The defect may have further levels in its own layer's wider gap, since a charge whose orbital lies in the bands of orthorhombic HfO₂ can't be kept on it here."], "conventions": "Edges, levels and orbitals count from each functional's own valence edge of orthorhombic HfO₂, where that layer comes nearest to the defect. A formation energy has the Fermi level there, and exchanges atoms with O₂ molecules. Atoms keep their numbers in the clean stack. The near atoms' places count from the defect's centre, with z across the layers. Each is at its periodic image nearest that, so a bond may cross the cell's edge. An IAO charge is an atom's charge in our DFT code's intrinsic atomic orbitals. A distortion includes any shift of whole layers against each other, which so small a cell can exaggerate.", "the_site_in_the_clean_stack_in_HSE06": {"atoms": [{"atom": "O133", "bonds_angstrom": ["Si 1.612", "Si 1.614"], "bond_angles_degrees": [141.1], "iao_charge": -0.92}], "distances_between_its_neighbours_angstrom": [3.04]}, "band_edges_eV": {"HSE06": {"orthorhombic HfO₂": {"valence": 0.0, "conduction": 6.03}, "amorphous SiO₂": {"valence": -0.47, "conduction": 7.0}}, "HISS": {"orthorhombic HfO₂": {"valence": 0.0, "conduction": 6.91}, "amorphous SiO₂": {"valence": -0.51, "conduction": 8.03}}, "TASK": {"orthorhombic HfO₂": {"valence": 0.0, "conduction": 5.81}, "amorphous SiO₂": {"valence": -0.46, "conduction": 8.04}}, "r²SCAN": {"orthorhombic HfO₂": {"valence": 0.0, "conduction": 4.89}, "amorphous SiO₂": {"valence": -0.4, "conduction": 5.96}}, "G₀W₀ from HSE06, in the bulk crystal, on HSE06's scale, with no like correction to the defect's levels": {"known_error": "G₀W₀'s edges aren't shown to be better than the hybrids'. It has no vertex terms or vibrations, its gap of Si is 1.41 eV, or 26% over the 1.12 measured at room temperature, and a start from r²SCAN made seven crystals' gaps 6 to 15% narrower.", "orthorhombic HfO₂": {"valence": -0.82, "conduction": 6.08}}}, "lowest held charges as the Fermi level rises through the gap of orthorhombic HfO₂": {"HSE06": ["+2", "0"], "HISS": ["+2", "0"], "TASK": ["+2", "0"], "r²SCAN": ["+2", "0"]}, "charge_transition_levels": [{"charges": "+2/+1", "eV": {"HSE06": 2.22, "HISS": 2.86, "TASK": 1.44, "r²SCAN": 1.24}, "against orthorhombic HfO₂": {"in the gap": ["HSE06", "HISS", "TASK", "r²SCAN"]}, "in_HSE06": {"both_charges_can_be_the_lowest": false, "mass_weighted_distortion_angstrom_root_u": 11.5, "note": "The two charges differ in their bonds, so the distortion and any relaxation energy include that rebonding, which may have a barrier.", "from the edges of orthorhombic HfO₂, eV": {"over_valence": 2.22, "under_conduction": 3.82}, "from the edges of amorphous SiO₂, eV": {"over_valence": 2.69, "under_conduction": 4.78}, "at the fixed atoms of charge +2": {"vertical_level_eV": 5.1, "relaxation_energy_eV": 2.88}, "eV in a cell of twice the area": 2.22}}, {"charges": "+2/0", "eV": {"HSE06": 1.53, "HISS": 2.15, "TASK": 0.9, "r²SCAN": 0.69}, "against orthorhombic HfO₂": {"in the gap": ["HSE06", "HISS", "TASK", "r²SCAN"]}, "in_HSE06": {"both_charges_can_be_the_lowest": true, "mass_weighted_distortion_angstrom_root_u": 13.6, "note": "The two charges differ in their bonds, so the distortion and any relaxation energy include that rebonding, which may have a barrier.", "from the edges of orthorhombic HfO₂, eV": {"over_valence": 1.53, "under_conduction": 4.51}, "from the edges of amorphous SiO₂, eV": {"over_valence": 2.0, "under_conduction": 5.47}, "eV in a cell of twice the area": 1.54}}, {"charges": "+1/0", "eV": {"HSE06": 0.83, "HISS": 1.44, "TASK": 0.36, "r²SCAN": 0.14}, "against orthorhombic HfO₂": {"in the gap": ["HSE06", "HISS", "TASK", "r²SCAN"]}, "in_HSE06": {"both_charges_can_be_the_lowest": false, "mass_weighted_distortion_angstrom_root_u": 3.5, "note": "The two charges differ in their bonds, so the distortion and any relaxation energy include that rebonding, which may have a barrier.", "from the edges of orthorhombic HfO₂, eV": {"over_valence": 0.83, "under_conduction": 5.2}, "from the edges of amorphous SiO₂, eV": {"over_valence": 1.31, "under_conduction": 6.16}, "at the fixed atoms of charge +1": {"vertical_level_eV": 3.15, "relaxation_energy_eV": 2.32}, "eV in a cell of twice the area": 0.85}}], "U = E(q+1) + E(q−1) − 2E(q), in eV, by q": {"+1": {"HSE06": -1.38, "HISS": -1.42, "TASK": -1.08, "r²SCAN": -1.1}}, "charge_states": [{"charge": "+2", "formation_energy_eV": {"HSE06": 2.4, "HISS": 1.56, "r²SCAN": 4.2}, "in_HSE06": {"net_spin_moment_mu_B": 0, "atoms": [{"atom": "Si184", "bonds_angstrom": {"O140": 1.54, "O221": 1.545, "O258": 1.552}, "bond_angles_degrees": [116.1, 118.0, 125.9], "iao_charge": 1.94, "iao_charge_in_the_clean_stack": 1.86}, {"atom": "Si161", "bonds_angstrom": {"O260": 1.563, "O219": 1.576, "O207": 1.611, "O189": 1.815}, "bond_angles_degrees": [86.8, 105.0, 107.4, 117.0, 117.8, 118.1], "iao_charge": 1.83, "iao_charge_in_the_clean_stack": 1.84}], "distances_across_the_defect_angstrom": {"Si184–Si161": 4.74}, "new_bonds_angstrom": {"Si161–O189": 1.82}, "largest_move_of_a_host_atom_angstrom": {"within 5 Å": 1.21, "beyond": 0.57}, "localised_orbitals": [{"eV": 4.36, "spin": "both", "filling": 0.0, "share_on_the_near_atoms": 0.87, "largest_shares": {"Si184": 0.44, "O221": 0.12, "O140": 0.12, "O258": 0.11}}, {"eV": 5.16, "spin": "both", "filling": 0.0, "share_on_the_near_atoms": 0.94, "largest_shares": {"Si184": 0.52, "O140": 0.12, "O221": 0.12, "O258": 0.11}}], "included_correction_for_periodic_images_eV": 0.55, "near_atoms_angstrom": {"Si184": [2.05, 0.7, -0.12], "O221": [1.93, -0.36, -1.24], "O207": [-0.52, -2.43, -1.04], "O260": [-2.59, -0.9, -0.16], "O140": [1.72, 2.2, -0.26], "O258": [2.5, 0.23, 1.28], "Si161": [-1.89, -1.64, -1.34], "O219": [-1.69, -0.85, -2.69], "O191": [-0.53, 2.99, -1.28], "O198": [-2.31, 2.51, 0.51], "O208": [-2.44, 0.59, 2.41], "O261": [1.01, -0.07, 3.41], "O259": [-2.49, 1.49, -2.11], "Si152": [-2.1, 2.7, -1.08], "Si174": [2.21, 0.8, 2.81], "Si157": [0.91, 3.52, -0.86], "Si168": [-1.74, 0.65, -3.3], "O189": [-2.58, -3.24, -1.83]}}, "change of HSE06's formation energy in a cell of twice the area, eV": -0.02}, {"charge": "+1", "formation_energy_eV": {"HSE06": 4.61, "HISS": 4.43, "r²SCAN": 5.44}, "in_HSE06": {"net_spin_moment_mu_B": 1, "atoms": [{"atom": "Si184", "bonds_angstrom": {"O221": 1.56, "O140": 1.569, "O258": 1.586}, "bond_angles_degrees": [110.6, 110.8, 122.5], "iao_charge": 1.65, "iao_charge_in_the_clean_stack": 1.86}, {"atom": "Si161", "bonds_angstrom": {"O260": 1.566, "O207": 1.578, "O219": 1.588}, "bond_angles_degrees": [107.3, 115.5, 117.4], "iao_charge": 1.61, "iao_charge_in_the_clean_stack": 1.84}], "distances_across_the_defect_angstrom": {"Si184–Si161": 2.97}, "largest_move_of_a_host_atom_angstrom": {"within 5 Å": 0.32, "beyond": 0.13}, "hirshfeld_spins": {"Si161": 0.33, "Si184": 0.32, "O221": 0.08, "O219": 0.06}, "hyperfine_couplings_MHz": [{"atom": "Si161", "isotope": "Si-29", "isotropic": -272.5, "principal_values": [-322.9, -247.4, -247.2]}, {"atom": "Si184", "isotope": "Si-29", "isotropic": -250.1, "principal_values": [-293.3, -228.6, -228.5]}, {"atom": "O221", "isotope": "O-17", "isotropic": -68.4, "principal_values": [-93.0, -56.4, -55.9]}, {"atom": "O260", "isotope": "O-17", "isotropic": -46.8, "principal_values": [-59.2, -40.9, -40.2]}], "localised_orbitals": [{"eV": -0.44, "spin": "up", "filling": 1.0, "share_on_the_near_atoms": 0.43, "largest_shares": {"Si161": 0.12, "Si184": 0.11, "O221": 0.04, "O219": 0.03}}, {"eV": 2.32, "spin": "down", "filling": 0.0, "share_on_the_near_atoms": 0.95, "largest_shares": {"Si161": 0.31, "Si184": 0.3, "O221": 0.08, "O219": 0.06}}, {"eV": 5.62, "spin": "up", "filling": 0.0, "share_on_the_near_atoms": 0.91, "largest_shares": {"Si184": 0.31, "Si161": 0.29, "O258": 0.07, "O140": 0.06}}], "included_correction_for_periodic_images_eV": 0.14, "near_atoms_angstrom": {"Si184": [1.43, 0.55, -0.16], "Si161": [-1.04, -0.91, -0.91], "O260": [-2.32, -0.5, -0.1], "O221": [1.98, -0.39, -1.28], "O140": [1.24, 2.09, -0.38], "O258": [2.16, 0.27, 1.22], "O219": [-0.96, -0.46, -2.43], "O207": [-0.66, -2.45, -0.85], "O208": [-2.4, 0.68, 2.42], "O198": [-2.31, 2.58, 0.47], "Si174": [2.12, 0.83, 2.74], "O261": [0.94, -0.01, 3.46], "O259": [-2.46, 1.59, -2.17], "Si168": [-1.51, 0.84, -3.25], "O191": [-0.75, 3.38, -1.43], "Si157": [0.75, 3.55, -0.93], "Si152": [-2.22, 2.85, -1.13]}}, "change of HSE06's formation energy in a cell of twice the area, eV": -0.01, "higher_forms_without_the_electronic_search": {"r²SCAN": [{"eV_higher": 0.45, "net_spin_moment_mu_B": 1, "new_bonds_angstrom": {"Si161–O189": 1.84}}, {"eV_higher": 0.49, "net_spin_moment_mu_B": 1, "new_bonds_angstrom": {"Si161–O189": 1.84}}, {"eV_higher": 0.64, "net_spin_moment_mu_B": 1}]}}, {"charge": "0", "formation_energy_eV": {"HSE06": 5.45, "HISS": 5.87, "r²SCAN": 5.58}, "in_HSE06": {"net_spin_moment_mu_B": 0, "atoms": [{"atom": "Si184", "bonds_angstrom": {"O221": 1.598, "O140": 1.619, "O258": 1.637, "Si161": 2.413}, "bond_angles_degrees": [96.2, 102.4, 102.5, 112.9, 116.4, 125.5], "iao_charge": 1.42, "iao_charge_in_the_clean_stack": 1.86}, {"atom": "Si161", "bonds_angstrom": {"O260": 1.608, "O207": 1.616, "O219": 1.637, "Si184": 2.413}, "bond_angles_degrees": [100.5, 103.5, 108.2, 108.6, 112.1, 121.7], "iao_charge": 1.39, "iao_charge_in_the_clean_stack": 1.84}], "distances_across_the_defect_angstrom": {"Si184–Si161": 2.41}, "new_bonds_angstrom": {"Si161–Si184": 2.41}, "largest_move_of_a_host_atom_angstrom": {"within 5 Å": 0.4, "beyond": 0.31}, "localised_orbitals": [{"eV": 0.12, "spin": "both", "filling": 1.0, "share_on_the_near_atoms": 0.55, "largest_shares": {"O208": 0.14, "Si184": 0.1, "Si161": 0.1, "O230": 0.09}}], "included_correction_for_periodic_images_eV": 0.0, "near_atoms_angstrom": {"Si184": [1.17, 0.42, -0.2], "Si161": [-0.83, -0.79, -0.79], "O260": [-2.24, -0.5, -0.07], "O140": [1.12, 2.03, -0.39], "O258": [2.01, 0.26, 1.19], "O221": [2.12, -0.29, -1.27], "O207": [-0.59, -2.39, -0.79], "O219": [-1.0, -0.51, -2.39], "O198": [-2.25, 2.58, 0.48], "O208": [-2.36, 0.7, 2.46], "Si174": [2.07, 0.83, 2.67], "O261": [0.91, 0.02, 3.49], "Si168": [-1.49, 0.78, -3.21], "O259": [-2.45, 1.6, -2.18], "Si157": [0.73, 3.5, -0.92], "Si152": [-2.21, 2.84, -1.13], "O191": [-0.77, 3.45, -1.48]}}, "change of HSE06's formation energy in a cell of twice the area, eV": 0.0}], "to_add_to_HSE06's_formation_energies_eV": {"with O from amorphous SiO₂ that is in equilibrium with the element Si": -4.29}, "agreement_of_the_functionals": {"formation_energies_of_one_sign": "3 of 3"}, "run_times": ["r²SCAN relaxation in our DFT code, 13 runs (260 to 261 atoms): 95 to 1,180 s each on 16 vCPUs (AMD EPYC, AMD EPYC 9755, Intel Xeon).", "search of the defect's forms with the learned potential PET-MAD, 2 runs (260 atoms): 171 to 375 s each on 16 vCPUs (AMD EPYC, Intel Xeon).", "r²SCAN single point with a search for lower states in our DFT code, 4 runs (260 to 261 atoms): 261 to 859 s each on 16 vCPUs (AMD EPYC, AMD EPYC 9755, Intel Xeon).", "r²SCAN rough single points on the proposed forms in our DFT code, 4 runs (260 atoms): 353 to 472 s each on 16 vCPUs (AMD EPYC 9755, Intel Xeon).", "relaxations with a learned potential, and not DFT, 6 runs (260 atoms): 4 to 14 s each on one shared H100.", "HSE06 relaxation in our DFT code, 4 runs (260 to 261 atoms): 481 to 1,363 s each on 32 vCPUs (AMD EPYC, AMD EPYC 9755).", "HSE06 single point with a search for lower states in our DFT code (261 atoms): 63 s on one H200.", "HSE06 single point with a search for lower states in our DFT code, 3 runs (260 atoms): 1,830 to 3,652 s each on 32 vCPUs (AMD EPYC, Intel Xeon).", "HISS single point with a search for lower states in our DFT code, 3 runs (260 atoms): 68 to 80 s each on one H100.", "HISS single point with a search for lower states in our DFT code (261 atoms): 75 s on one H200.", "TASK single point with a search for lower states in our DFT code, 3 runs (260 atoms): 18 to 20 s each on one H100.", "TASK single point with a search for lower states in our DFT code (261 atoms): 414 s on 16 vCPUs (AMD EPYC).", "HSE06 single point with a search for lower states in our DFT code, 3 runs (260 atoms): 59 to 218 s each on one H100.", "r²SCAN relaxation in our DFT code (261 atoms): 15 s on one H100.", "HSE06 relaxation in our DFT code (522 atoms): 42 s on one H200.", "HSE06 relaxation in our DFT code, 3 runs (521 atoms): 73 to 125 s each on one H100."]}